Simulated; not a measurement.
{"formula": "Y2ScAuO", "space_group": "P4/mmm", "property": "orbital make-up of the electronic states", "method": {"name": "r²SCAN, with Löwdin's projections of the states", "program": "our DFT code", "known_error": "In our tests on 61 crystals, our DFT code and VASP agreed within 0.05 eV on a centre and 1 point on a share nine times in ten, but another choice of orbitals often changes a share by 10 to 60% of itself, and typically moves a centre by 0.1 eV, or by 0.3 for an early metal's d and 0.7 for a metal's p."}, "notes": ["Our DFT code projects the states on free atoms' orbitals, made orthogonal by Löwdin's method, and our own script averages over energy, so counts and shares are approximate.", "A shell's centre is the mean energy of the middle 80% of its filled states, over all its element's atoms, and its marks are the means around their 10% and 90% points. Its count includes its share of the bonds, so a formally empty shell has one too.", "What a shell has below the lowest energy that is counted, as in the 2s bands of N, O and F, is left out, so its count can be short.", "Energies are from the Fermi level, and states are counted down to −12 eV. A shell may have gaps between its marks, so its centre is a mean and needn't be a level. Weight in a distant band can pull a mark far out, and the centre too.", "Densities of states are of both spins, and are converged to about 5%, except beside narrow peaks and in dips. Those at the Fermi level are averaged over about 0.1 eV, so beside a steep edge they take in its tail.", "The rest of the states lies in shells that aren't named, such as most elements' outer s, or in no orbital, as between the atoms. Most metals' empty p shells aren't projected on, so their neighbours' counts and shares take in part of that weight.", "The d shells of Y and Sc are wide enough to take in part of the neighbours' states, so their weight in the filled states and at the Fermi level can be too high.", "These states are calculated without spin–orbit coupling, which would split Au 5d."], "caution": "The crystal's structure or ground state is in some doubt; see the notes after the results.", "structure": {"cell": {"a": 4.719, "c": 4.343}, "sites": [["Y", "2e", 0, 0.5, 0.5], ["Sc", "1a", 0, 0, 0], ["Au", "1c", 0.5, 0.5, 0], ["O", "1b", 0, 0, 0.5]], "relaxed_in": "r²SCAN", "starting_structure": "a calculated one from the Alexandria database"}, "values": {"filled_shells": {"Y 4d": {"electrons_per_atom": 2.1, "centre_eV": -2.14, "lower_mark_eV": -6.4, "upper_mark_eV": -0.2}, "Sc 3d": {"electrons_per_atom": 1.7, "centre_eV": -1.8, "lower_mark_eV": -6.6, "upper_mark_eV": -0.1}, "Au 5d": {"electrons_per_atom": 9.5, "centre_eV": -4.62, "lower_mark_eV": -4.9, "upper_mark_eV": -4.3}, "O 2p": {"electrons_per_atom": 4.9, "centre_eV": -6.76, "lower_mark_eV": -7.5, "upper_mark_eV": -5.9}}, "states_at_the_fermi_level_per_eV_per_atom": 0.81, "mean_states_per_eV_per_atom_in_ranges_from_the_fermi_level": {"−1.5 to 0 eV": 0.62, "−0.3 to 0 eV": 0.82, "0 to 0.3 eV": 0.53, "0 to 1.5 eV": 0.73}, "shares_at_the_fermi_level_percent": {"Y 4d": 51, "Sc 3d": 32, "Au 5d": 3, "the rest": 13}, "states_at_the_fermi_level_per_eV_per_atom_of_its_element": {"Y 4d": 1.04, "Sc 3d": 1.28, "Au 5d": 0.13, "O 2p": 0.018}}, "ground_state": {"method": "r²SCAN", "program": "our DFT code", "energy_above_hull_meV_per_atom": 107, "magnetic_order": "ferromagnetic", "kind_of_order_is_decided_in_this_method": false}, "notes_on_the_results": {"notes": ["Within 1.5 eV of the Fermi level the density of states, per eV and atom and averaged over about 0.1 eV, is highest (1.08) at the upper end of that range. Within 1.5 eV of the Fermi level it is lowest (0.35) at −1.40 eV.", "The remaining notes are on the crystal's structure and ground state.", "DFT often gives a metal weak moments that the real one lacks, so this one's may not be real."]}, "run_times": {"this_property": ["Our DFT code, r²SCAN single point with density of states, 2 runs (5 atoms, 2,940-point k-mesh for the density of states, spin-polarised): 19 s (12×12×12 k-mesh) and 20 s (8×8×8 k-mesh) on 16 vCPUs."]}}